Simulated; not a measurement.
{"formula": "LaVO4", "space_group": "P2_1/c", "property": "the electronic and static permittivities, Born charges and optical vibrations at Γ", "method": {"name": "the dielectric response, starting from the crystal as relaxed in r²SCAN+D3", "program": "our DFT code", "run_in": "r²SCAN+D3", "as_run": ["Our DFT code calculated the response to a field and the vibrations at Γ by perturbation theory in r²SCAN+D3, for the relaxed crystal."], "by_quantity": ["birefringence: r²SCAN+D3, of the electrons alone, at long wavelengths; in size", "refractive index: r²SCAN+D3, of the electrons alone, at long wavelengths"], "in_general": "Perturbation theory gives the electronic permittivity and, except in most magnets, the Born charges. Where it can't take the ground state's functional, another stands in. Harmonic vibrations give the ions' part. Against measurements, r²SCAN's electronic permittivity was typically 5% off (HSE06's 2%), at worst 31% high or 66% low, and the top frequency 3%. Across 120 crystals, r²SCAN's static permittivity was typically 4% off below 20, and 21% above. Our DFT code gives the electrons' response and force constants. A repeat uses VASP. Our own scripts take slopes where runs give only forces or Berry phases, impose symmetry and sum rules, find the modes, and apply Gonze and Lee's formulas."}, "notes": ["Our DFT code calculated the response to a field and the vibrations at Γ by perturbation theory in r²SCAN+D3, for the relaxed crystal."], "structure": {"cell": {"a": 6.704, "b": 7.264, "c": 8.372, "beta": 125.81}, "sites": [["La", "4e", 0.1734, 0.157, 0.2773], ["V", "4e", 0.3148, 0.6656, 0.1991], ["O", "4e", 0.1112, 0.6555, 0.614], ["O", "4e", 0.1834, 0.0014, 0.7554], ["O", "4e", 0.3415, 0.6067, 0.0168], ["O", "4e", 0.389, 0.2213, 0.1181]], "relaxed_in": "r²SCAN+D3", "starting_structure": "a measured one from the Crystallography Open Database"}, "values": {"electronic_permittivity": 4.22, "static_permittivity": 14.8, "refractive_index": 2.055, "birefringence": 0.134, "lowest_optical_vibration_at_Γ_in_cm⁻¹": 67, "highest_vibration_at_Γ_without_the_longitudinal_shift_in_cm⁻¹": 901, "highest_vibration_at_Γ_with_the_longitudinal_shift_in_cm⁻¹": 949}, "notes_on_the_results": {"notes": ["Electronic permittivity ε∞, with the ions held: 4.06 along b, and from 4.03 to 4.58 in the plane of a and c, with a mean of 4.22. Well below the gap and above the vibrations, the mean gives a refractive index of 2.055, and the birefringence is 0.134.", "Born charges in e, as means over directions: La +4.60 (principal values +4.26, +4.46 and +5.08), V +3.78 (principal values +3.30, +3.46 and +4.58), O1 −2.15 (principal values −3.56, −1.74 and −1.16), O2 −2.16 (principal values −3.75, −1.88 and −0.85), O3 −1.99 (principal values −3.58, −1.38 and −1.01), O4 −2.07 (principal values −3.60, −1.83 and −0.79).", "Static permittivity, with the ions free and the cell held: 13.0 along b, and from 13.2 to 18.3 in the plane of a and c, with a mean of 14.8. Of the 10.6 that the ions add to the mean, 2.19 comes from the vibration at 172 cm⁻¹ (kinetic energy 48% La, 42% O and 10% V), 1.63 from that at 169 cm⁻¹ (36% O, 35% La and 29% V) and 1.37 from that at 131 cm⁻¹ (64% O, 24% La and 12% V). The lowest vibration that adds 0.1 or more is at 80 cm⁻¹ (75% La and 16% O), and adds 0.14. The polar vibrations' mean frequency, weighted by what each adds and taken over inverse squares, is 159 cm⁻¹.", "Optical vibrations at Γ, without the longitudinal shift, run from 67 to 901 cm⁻¹, and number 69. The lowest one's kinetic energy is 71% La and 23% O, and the highest one's 80% O and 20% V. With the field that a long polar wave brings, the highest frequency in any direction is 949 cm⁻¹, and that vibration's kinetic energy is 68% O and 32% V."]}, "run_times": {"this_calculation": ["Our DFT code, r²SCAN+D3 DFPT Γ-point phonons, permittivity and Born charges with their ground state (24 atoms, 36 k-points, 36-point k-mesh for the density and further k-points of its own for the field's response): 1.9 min on 16 vCPUs (AMD EPYC)."]}}